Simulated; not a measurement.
{"formula": "AgGa2O2(AsO4)", "space_group": "C2/c", "property": "refractive index and optical absorption", "method": {"name": "r²SCAN by independent particles, moved to HSE06's gap, without excitons, local fields, phonons or spin–orbit coupling", "program": "dft", "known_error": "In our tests on 54 crystals with direct gaps over 1.2 eV, it missed the refractive index measured below the gap by 3% on average, while Abbe numbers were about a quarter too high, and absorption near the edge was often only half the measured."}, "notes": ["The onsets share the error of HSE06's gap. In our tests on 80 compounds of Cu or Ag, HSE06 missed the measured gap by 0.35 eV on average, and was usually too narrow.", "The remaining notes are on the crystal's structure and ground state.", "r²SCAN puts Cu's and Ag's filled d levels too high, so such a compound's gap is typically 0.8 to 1.5 eV too narrow, and can close."], "values": {"refractive_index_at_long_wavelengths": 1.79, "electronic_permittivity": 3.2, "refractive_index_at_589_nm": 1.82, "refractive_index_at_589_nm_by_polarisation": {"along a": 1.8, "along b": 1.81, "perpendicular to the ab plane": 1.84}, "birefringence_at_long_wavelengths": 0.032, "birefringence_at_589_nm": 0.031, "abbe_number": 38, "onset_of_direct_absorption_at_1_per_μm_eV": 4.1, "onset_above_band_gap_eV": 0.93, "onset_of_direct_absorption_at_10_per_μm_eV": 5.46, "direct_absorption_at_589_nm_per_μm": 0, "efficiency_of_an_ideal_solar_cell_0.5_μm_thick_by_direct_absorption_percent": 0.4}, "structure": {"cell": {"a": 8.933, "b": 11.287, "c": 5.834, "beta": 114.7}, "sites": [["Ag", "4e", 0, 0.1002, 0.25], ["Ga", "8f", 0.1304, 0.4233, 0.1601], ["As", "4e", 0, 0.8052, 0.25], ["O", "8f", 0.0981, 0.2683, 0.0221], ["O", "8f", 0.1216, 0.4431, 0.4711], ["O", "8f", 0.1303, 0.1008, 0.6951]], "relaxed_in": "r²SCAN", "starting_structure": "a calculated one from the Alexandria database"}, "ground_state": {"method": "r²SCAN", "program": "dft", "energy_above_hull_meV_per_atom": 70, "magnetic_order": "none"}, "notes_on_the_results": {"notes": ["Every transition is moved up by 1.35 eV, which makes the least direct gap 3.21 eV, as in HSE06. The band gap in HSE06 is 3.17 eV, and without phonons nothing is absorbed between the two.", "The transition across r²SCAN's least direct gap, at Γ, is forbidden or nearly so: its Kane energy 2|p|²/m is under 0.01 eV. The first transition at that point whose mean Kane energy is 1 eV or more lies 1.57 eV higher.", "Direct absorption that is under 1 per μm, but can still matter in a thick piece, begins at the least direct gap of 3.21 eV.", "Some polarisation reaches 1 per μm at 4.07 eV, and at 4.36 eV all of them do, a spread of 0.29 eV. The first polarisation lies at 50° from a and the last at 23° from c, 88° apart.", "Up to 10 eV, the mean ε₂, smoothed by 0.1 eV, has a peak of 2.7 at 8.9 eV.", "Sunlight (AM1.5G) offers 1.1 mA/cm² above the band gap of 3.17 eV, of which a film 500 nm thick on a mirror, with no reflection at its front, absorbs 0.1. With only the radiative loss of a perfect absorber with that gap, a film's efficiency would be 0.4%."]}, "run_times": {"this_property": ["HSE06 single point with band energies (20 atoms, 36 k-points, bands at 6 k-points): 25 s on 16 vCPUs (AMD EPYC).", "r²SCAN single point with independent-particle optics (20 atoms, 60 k-points, 30-point k-mesh for the optics, 155 bands, k·p interpolation between the k-points): 74 s on 4 vCPUs (AMD EPYC).", "r²SCAN single point with independent-particle optics (20 atoms, 60 k-points, 1 k-point for the optics, 29 empty bands): 28 s on 4 vCPUs (AMD EPYC).", "Together these used 13 vCPU-minutes."]}}